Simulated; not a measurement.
{"material": "amorphous Hf₆₀Y₃₂La₈ oxide", "family": "amorphous high-κ oxides", "design": {"base": "Hf", "second": "La", "second_percent": 8, "third": "Y", "third_percent": 32, "fourth": null, "fourth_percent": 0, "nitrogen": 0}, "nominal_atomic_percent": {"Hf": 21.43, "La": 2.86, "O": 64.29, "Y": 11.43}, "method": "One cell of this glass, which learned potentials quenched from the melt and DFT then relaxed. One cell's values scatter about the glass's. Springs kept the hot anions from pairing. So fast a quench leaves more disorder than a real glass has, and the composition may really crystallise or unmix. VASP then calculated the cells in r²SCAN+rVV10 at one k-point, without spin. A cell counts as relaxed if no force is over 0.15 eV/Å. A learned potential proposes how the ions follow a strain or a field, and directions in which it slides are pinned. That can leave one cell's modulus a fifth too high. The moduli are Voigt's averages, an upper bound. Neighbours are counted within 1.32 times the cation's usual distance to its three nearest anions, and their means are over the cations. The mean bond length averages each kind of bond's median. The formation energy is from the elements' crystals and molecules, whose runs had their own cutoff and k-meshes, with no correction. The electrons' responses are plain r²SCAN's. The spectrum is of independent electrons on a finer mesh, with the empty bands raised by HSE06's shift. Tauc's line is fitted where α is 30,000 to 200,000 per cm, and no gap is given where it ends well below the cells' lowest transitions. The index is at 633 nm, from ε∞ in a finite field, with that spectrum's dispersion.", "check_against_measurements": {"summary": "Against measurements on dense films and bulk glasses of oxides and oxynitrides, this method's mean error, and its root-mean-square error in a change, were: density 1% low and 5% (45 cases); Young's modulus 18% low and 21% (29 cases); index 1% high and 3% (34 cases); dielectric constant κ 3% low and 37% (76 cases); Tauc gap 13% low and 23% (31 cases, and 1 with no value). Over amorphous materials of all sorts, they were 1% high and 2% for 50 bond lengths, and 1% high and 13% for 53 coordination numbers. No formation energy or thermal conductivity was compared.", "properties": {"density": {"bar": "met", "least_change_taken_as_resolved": "12%"}, "Young's modulus": {"bar": "missed, with an error in a change of 21% (23% among films), against a bar of 11% and 64% for predicting no change", "least_change_taken_as_resolved": "26%"}, "refractive index": {"bar": "missed, with an error in a change of 4.1% among films, against a bar of 3.5% and 19% for predicting no change", "least_change_taken_as_resolved": "7%"}, "dielectric constant κ": {"bar": "missed, with an error in a change of 37% (45% among films), against a bar of 15% and 90% for predicting no change", "least_change_taken_as_resolved": "57%"}, "Tauc gap": {"bar": "missed, with an error in a change of 23%, against a bar of 9% and 39% for predicting no change", "least_change_taken_as_resolved": "26%"}, "mean bond length": {"bar": "missed, with an error in a change of 2.7% among films, against a bar of 2% and 22% for predicting no change", "least_change_taken_as_resolved": "4%"}, "mean coordination number": {"bar": "missed, with an error in a change of 13% (15% among films), against a bar of 10% and 69% for predicting no change", "least_change_taken_as_resolved": "17%"}}}, "atoms_in_the_cell": {"Hf": 21, "La": 3, "O": 63, "Y": 11}, "density_g_per_cm3": 8.208, "youngs_modulus_gpa": 148.496, "mean_coordination": 6.829, "mean_bond_length_angstrom": 2.226, "formation_energy_ev_per_atom": -3.789, "static_dielectric_constant": 20.817, "refractive_index": 2.095, "tauc_gap_ev": 5.307, "bulk_modulus_gpa": 131.326, "shear_modulus_gpa": 56.611, "electronic_dielectric_constant": 4.262, "hse06_gap_between_levels_at_gamma_ev": 5.066, "failures": [], "structure_from_the_learned_potential": {"cubic_cell_side_angstrom": 10.814, "positions_angstrom": {"Hf": [[8.372, 3.673, 1.526], [7.087, 8.704, 4.211], [6.808, 1.886, 9.836], [1.037, 9.72, 0.195], [5.614, 2.578, 6.636], [1.217, 2.409, 0.942], [4.833, 3.32, 1.503], [4.1, 0.208, 0.757], [10.03, 1.396, 9.575], [6.824, 6.224, 9.878], [6.751, 9.293, 0.618], [0.542, 9.787, 7.591], [7.289, 4.632, 4.704], [1.387, 6.689, 6.513], [0.037, 3.122, 3.857], [2.194, 5.494, 2.144], [3.803, 8.82, 5.806], [3.523, 8.431, 2.61], [9.365, 10.627, 2.198], [8.695, 3.517, 7.379], [9.279, 8.48, 9.541]], "La": [[3.863, 4.481, 9.205], [3.519, 0.483, 8.356], [9.85, 7.117, 1.98]], "O": [[10.486, 0.748, 0.69], [2.221, 0.712, 0.235], [8.787, 6.478, 9.112], [10.503, 10.158, 9.488], [8.844, 9.035, 0.665], [3.119, 6.786, 5.448], [0.095, 10.492, 5.722], [0.306, 9.494, 2.102], [10.324, 4.351, 8.062], [9.192, 1.351, 3.506], [5.098, 10.063, 10.121], [2.087, 4.931, 7.142], [0.079, 7.832, 10.686], [3.541, 10.8, 6.152], [5.281, 6.216, 8.705], [8.99, 1.51, 7.832], [0.538, 5.517, 1.003], [9.162, 9.312, 7.595], [2.131, 9.417, 9.076], [5.601, 4.729, 0.212], [3.892, 4.355, 3.012], [2.523, 6.261, 9.608], [3.909, 6.628, 1.909], [10.129, 2.82, 5.796], [1.637, 7.366, 2.831], [2.677, 9.69, 3.959], [5.503, 4.473, 5.787], [1.833, 8.686, 6.41], [2.811, 3.727, 0.783], [9.17, 9.148, 3.749], [7.709, 0.137, 9.939], [1.225, 4.75, 3.721], [7.379, 10.686, 2.074], [0.671, 2.782, 9.822], [7.215, 6.496, 4.116], [8.664, 2.802, 10.291], [0.154, 7.469, 8.001], [1.313, 1.769, 2.887], [6.826, 3.443, 8.35], [4.924, 1.99, 4.871], [7.058, 10.644, 5.0], [2.907, 9.111, 0.771], [6.817, 2.317, 1.132], [10.334, 3.195, 1.73], [7.489, 2.624, 5.654], [8.067, 5.566, 0.921], [8.234, 5.169, 6.38], [5.748, 7.435, 0.26], [7.168, 8.053, 2.235], [10.687, 6.992, 5.272], [4.754, 1.968, 10.474], [1.932, 2.756, 5.218], [1.024, 0.904, 8.009], [4.667, 8.891, 7.62], [3.744, 2.775, 7.506], [8.994, 4.214, 3.521], [7.225, 8.36, 9.453], [5.011, 8.403, 4.197], [5.928, 0.994, 7.949], [6.499, 3.938, 2.857], [5.039, 9.696, 1.928], [4.402, 1.47, 2.354], [7.214, 8.234, 6.16]], "Y": [[3.918, 7.978, 9.598], [2.998, 1.11, 4.292], [0.363, 5.774, 9.648], [8.975, 7.134, 6.699], [3.396, 4.509, 5.153], [6.575, 1.397, 3.482], [6.767, 9.743, 7.79], [6.045, 6.207, 2.157], [0.611, 8.923, 4.273], [1.094, 2.955, 7.197], [9.036, 0.741, 5.661]]}}, "structure_relaxed_by_dft": {"cubic_cell_side_angstrom": 10.756, "positions_angstrom": {"Hf": [[8.326, 3.677, 1.656], [6.891, 8.803, 3.845], [6.627, 2.165, 9.917], [0.916, 9.672, 0.162], [5.629, 2.815, 6.715], [1.192, 2.286, 0.924], [4.793, 3.244, 1.623], [4.002, 0.171, 0.915], [9.606, 1.418, 9.775], [6.723, 5.751, 9.719], [6.717, 9.258, 0.511], [0.731, 9.7, 7.544], [7.307, 4.795, 4.708], [1.514, 6.589, 6.836], [0.12, 2.952, 3.856], [2.128, 5.422, 2.004], [4.15, 8.418, 5.802], [3.474, 8.215, 2.527], [9.328, 10.488, 2.296], [8.771, 3.65, 7.269], [9.09, 8.568, 9.242]], "La": [[3.473, 4.438, 9.203], [3.67, 0.345, 8.342], [9.544, 7.126, 1.954]], "O": [[10.437, 0.634, 0.783], [2.221, 0.712, 0.12], [8.542, 6.546, 9.213], [10.378, 10.247, 9.258], [8.782, 9.173, 0.577], [3.16, 6.612, 5.584], [0.167, 10.31, 5.659], [0.237, 9.294, 2.189], [10.396, 4.478, 7.968], [9.235, 1.287, 3.589], [4.974, 10.011, 10.197], [2.172, 4.686, 6.949], [10.702, 7.889, 10.568], [4.253, 10.484, 6.05], [5.009, 5.991, 8.753], [9.149, 1.669, 7.847], [0.454, 5.494, 0.933], [8.764, 9.404, 7.222], [2.075, 9.311, 9.161], [5.613, 4.424, 0.149], [3.985, 4.656, 2.867], [2.113, 6.374, 8.944], [3.686, 6.625, 1.168], [10.109, 2.826, 5.791], [1.75, 7.184, 2.911], [2.904, 9.428, 4.052], [5.53, 4.635, 5.768], [2.066, 8.583, 6.513], [2.761, 3.645, 0.82], [9.046, 8.939, 3.909], [7.737, 0.576, 10.238], [1.335, 4.534, 3.602], [7.305, 10.453, 2.4], [0.549, 2.583, 9.737], [7.633, 6.674, 4.122], [8.507, 3.088, 10.347], [10.605, 7.673, 7.872], [1.416, 1.599, 2.849], [6.886, 3.756, 8.387], [4.836, 2.22, 4.967], [7.073, 10.66, 5.066], [2.764, 9.191, 0.914], [6.793, 2.281, 1.392], [10.284, 3.085, 1.759], [7.478, 2.759, 5.671], [7.949, 5.506, 0.968], [8.284, 5.372, 6.386], [5.959, 7.307, 0.023], [7.216, 7.915, 2.044], [0.109, 6.894, 5.356], [4.692, 1.91, 10.607], [1.91, 2.575, 5.196], [1.587, 0.739, 7.582], [4.557, 8.663, 7.788], [3.825, 2.753, 7.657], [8.984, 4.167, 3.586], [7.156, 8.912, 9.251], [5.024, 7.627, 3.716], [6.081, 1.229, 8.054], [6.448, 4.085, 2.921], [5.064, 9.514, 1.973], [4.402, 1.426, 2.527], [6.325, 8.292, 5.803]], "Y": [[3.853, 7.841, 9.683], [3.092, 0.926, 4.479], [10.751, 5.878, 9.617], [8.879, 7.426, 6.029], [3.342, 4.411, 5.035], [6.61, 1.503, 3.66], [6.518, 9.826, 7.36], [5.855, 6.191, 2.042], [0.818, 8.707, 4.319], [1.083, 2.812, 7.225], [9.061, 0.655, 5.776]]}}, "run_times": ["melt and quench on the learned potential PET-MAD-S 1.6 (with VASP's single points, to correct its pressure), 6 runs (98 to 101 atoms): 3,860 to 9,628 s each on 4 vCPUs (AMD EPYC, Intel Xeon).", "r²SCAN+rVV10 relaxation in VASP, 6 runs (98 to 101 atoms): 384 to 2,523 s each on 16 vCPUs (AMD EPYC, Intel Xeon).", "r²SCAN response to a field in VASP, 4 runs (98 to 101 atoms): 1,217 to 10,627 s each on 16 vCPUs (AMD EPYC, Intel Xeon).", "r²SCAN+rVV10 force constants in VASP, 4 runs (98 to 101 atoms): 843 to 1,209 s each on 16 vCPUs (AMD EPYC, Intel Xeon).", "r²SCAN+rVV10 elastic constants in VASP, 6 runs (98 to 101 atoms): 1,061 to 1,601 s each on 16 vCPUs (AMD EPYC, Intel Xeon).", "HSE06 levels in VASP, 4 runs (98 to 101 atoms): 218 to 444 s each on 16 vCPUs (AMD EPYC, Intel Xeon).", "r²SCAN optical spectrum in VASP, 4 runs (98 to 101 atoms): 721 to 1,197 s each on 16 vCPUs (AMD EPYC, Intel Xeon)."]}